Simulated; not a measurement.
{"formula": "CeRhAs", "space_group": "Pnma", "property": "the elastic constants, and the bulk, shear and Young's moduli", "method": {"name": "small strains, starting from the crystal as relaxed in RPBE", "program": "our DFT code", "run_in": "RPBE", "as_run": ["Our DFT code strained the relaxed crystal, in RPBE."], "by_quantity": ["bulk modulus: RPBE, Hill's mean"], "in_general": "The cell is strained slightly along each independent direction, its atoms are relaxed, and the elastic constants are read from the stresses, in the ground state's own method and magnetic order. The moduli are Hill's means for a dense polycrystal at 0 K. They say how a perfect crystal gives at first, and nothing of when it yields or breaks. Our DFT code, VASP or ABINIT gives the forces and stresses, and our own scripts fit the constants to them. Outside our DFT code they also relax the atoms, and they correct VASP's stress for its cutoff."}, "notes": ["Our DFT code strained the relaxed crystal, in RPBE."], "caution": "Some of these results are doubtful; see the notes after them.", "structure": {"cell": {"a": 7.698, "b": 4.436, "c": 7.309}, "sites": [["Ce", "4c", -0.0086, 0.25, 0.231], ["Rh", "4c", 0.2525, 0.25, 0.5648], ["As", "4c", 0.2791, 0.25, 0.9084]], "relaxed_in": "RPBE", "starting_structure": "a measured one from the Crystallography Open Database"}, "values": {"bulk_modulus_in_GPa": 96, "shear_modulus_in_GPa": 28, "Young's_modulus_in_GPa": 77}, "notes_on_the_results": {"notes": ["Elastic constants in GPa (atoms relaxed under strains of about 2%, x along a and y in the plane of a and b): C₁₁ = 103, C₁₂ = 51.7, C₁₃ = 70.1, C₂₂ = 157, C₂₃ = 137, C₃₃ = 185, C₄₄ = 25.5, C₅₅ = 30.6, C₆₆ = 32.8.", "A polycrystal, by Hill's mean: bulk modulus 96.1 GPa, shear modulus 28.2 GPa, Young's modulus 77.1 GPa, Poisson's ratio 0.37.", "A strain moves atoms by up to 0.07 Å, so a constant may depend on the strain's size."]}, "run_times": {"this_calculation": ["Our DFT code, RPBE relaxation in a fixed cell for the elastic constants, 7 runs (12 atoms, 1,350 k-points): from 99 s (3 steps) to 9.4 min (6 steps) on 16 vCPUs, summing to 30 min.", "Our DFT code, RPBE single point for the elastic constants (12 atoms, 1,350 k-points): 56 s on 16 vCPUs (AMD EPYC).", "Together these used 8.2 vCPU-hours."]}}